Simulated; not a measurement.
{"formula": "Y3Mg2CrS8", "space_group": "R-3m", "property": "effective masses", "method": {"name": "r²SCAN without spin–orbit coupling or phonons, as the bare bands' conductivity masses, averaged over each edge's carriers at 300 K", "program": "The DFT code and BoltzTraP2 26.3.1", "known_error": "We have no test on magnets, whose masses depend strongly on the functional."}, "notes": ["A carrier's mass is the harmonic mean over directions.", "The distance to the next band is the least at one k-point, among the states within 0.1 eV of the edge.", "The masses are averaged over magnetic domains.", "The moments are held in their order, which a real crystal may have lost at 300 K. Another order, even of nearly the same energy, can halve or double a heavy mass.", "The remaining notes are on the crystal's structure and ground state.", "r²SCAN can choose the wrong magnetic order, or give one to a crystal that really has none."], "caution": "The crystal's structure or ground state is in some doubt; see the notes after the results.", "values": {"electron_mass_mₑ": 1.0, "electron_masses_by_direction_mₑ": {"in the ab plane": 1.1, "along c": 0.89}, "electron_density_of_states_mass_mₑ": 0.99, "effective_density_of_conduction_states_at_300_K_per_cm3": 2.5e+19, "distance_to_the_next_conduction_band_of_its_spin_eV": 0.3, "hole_mass_mₑ": 1.6, "hole_masses_by_direction_mₑ": {"in the ab plane": 1.8, "along c": 1.3}, "hole_density_of_states_mass_mₑ": 2.4, "effective_density_of_valence_states_at_300_K_per_cm3": 9.4e+19, "distance_to_the_next_valence_band_of_its_spin_eV": 0.0}, "structure": {"cell": {"a": 7.756, "c": 18.717}, "sites": [["Y", "9d", 0.5, 0, 0.5], ["Mg", "6c", 0, 0, 0.3741], ["Cr", "3a", 0, 0, 0], ["S", "6c", 0, 0, 0.2455], ["S", "18h", 0.1533, 0.8467, 0.0771]], "relaxed_in": "r²SCAN", "starting_structure": "a calculated one from the Materials Project"}, "ground_state": {"method": "r²SCAN", "program": "dft", "energy_above_hull_meV_per_atom": 60, "magnetic_order": "antiferromagnetic"}, "notes_on_the_results": {"notes": ["The magnetic cell is twice as large as the crystal's primitive cell. That folds the bands, so the next band can be the same one, brought from another wavevector.", "The remaining notes are on the crystal's structure and ground state.", "Without a U, the gap in r²SCAN of a compound with moments on an open d shell can be several times too narrow."]}, "run_times": {"this_property": ["r²SCAN single point with band energies, 6 runs (28 atoms, 64 k-points, spin-polarised): from 42 s (bands at 32 k-points) to 2.1 min (bands at 262 k-points) on 16 vCPUs (AMD EPYC), summing to 9.2 min.", "BoltzTraP2, band interpolation and Boltzmann transport (28 atoms, 20 bands, 512 irreducible k-points): 25 s on 4 vCPUs (AMD EPYC).", "Together these used 2.5 vCPU-hours."]}}